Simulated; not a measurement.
{"formula": "RbSnMoF6", "space_group": "Imma", "property": "magnetic ground state among collinear orders", "method": {"name": "r²SCAN+U (U = 2.7 eV on Mo)", "program": "dft", "known_error": "On oxides and halides with a U in our tests, it told rightly whether a magnet has a net moment or is an antiferromagnet in 158 of 184, missed measured ordered moments by 0.3 μB on average, and gave an order to 10 of 11 that really have none. Its competing phases and elements may have used any of our builds. Put on one zero, their energies agreed within 0.13 meV per atom in nine of ten, but about one magnetic run in fifty ended in another state."}, "notes": ["The moments are spins alone, and a site's is that within a sphere whose radius is about 0.4 of its atom's shortest bond. That holds only a third to three quarters of a 4d or 5d ion's spin.", "A label such as F1 counts that element's sites, in the structure's order.", "The values with spin–orbit coupling rest on a further run, with no atom moved and the spins started along c. All the others leave it out.", "The gap in r²SCAN+U may be too narrow, but a U on Mo or W can also open a gap in a crystal that is really a metal."], "caution": "Some of these results are doubtful; see the notes after them.", "values": {"magnetic_order": "antiferromagnetic", "kind_of_order_is_decided_in_this_method": false, "net_moment_μB_per_formula_unit": 0.0, "site_moments_μB": {"Mo": [1.72, -1.72], "F1": [0.04, -0.04], "F3": [0.03, -0.03]}, "with_spin_orbit": {"sizes_of_spin_moments_μB": {"Mo": 1.72}}, "without_it_on_the_same_k_points": {"sizes_of_spin_moments_μB": {"Mo": 1.72}}, "list_of_orders": [{"order": "the ground state's order (spins opposed in none of the Mo–Mo pairs at 3.84 Å and all at 6.68 Å)", "energy_meV_per_magnetic_atom": -0.4}, {"order": "spins opposed in none of the Mo–Mo pairs at 3.84 Å and half at 6.68 Å", "energy_meV_per_magnetic_atom": -0.2}, {"order": "parallel spins", "energy_meV_per_magnetic_atom": 0}, {"order": "spins opposed in half of the Mo–Mo pairs at 3.84 Å and half at 6.68 Å", "energy_meV_per_magnetic_atom": 0.8}, {"order": "spins opposed in all of the Mo–Mo pairs at 3.84 Å and none at 6.68 Å", "energy_meV_per_magnetic_atom": 1.5}]}, "structure": {"cell": {"a": 7.671, "b": 7.866, "c": 10.808}, "sites": [["Rb", "4e", 0, 0.25, 0.5922], ["Sn", "4a", 0, 0, 0], ["Mo", "4c", 0.25, 0.25, 0.25], ["F", "4e", 0, 0.25, 0.1787], ["F", "4e", 0, 0.25, 0.8862], ["F", "16j", 0.2184, 0.0678, 0.3835]], "relaxed_in": "r²SCAN+U (U = 2.7 eV on Mo)", "starting_structure": "a calculated one from the Alexandria database"}, "ground_state": {"method": "r²SCAN+U", "program": "dft", "energy_above_hull_meV_per_atom": 74}, "notes_on_the_results": {"notes": ["By their coarse meshes of k-points, the list's energies can be several meV off.", "The magnetic order is undecided, since the lowest states are too close to rank with confidence. One of them has a net moment of 3.0 μB per formula unit, and the values are for another. Spins are parallel out to 3.84 Å, and opposed in all of the Mo–Mo pairs at 6.68 Å and in none at 7.67 Å. The spins form alternating (001) layers, 5.4 Å apart.", "This is the lowest state found from nine collinear starts. The list's distances and energies, per Mo, are from rougher runs with fewer k-points, on the structure relaxed from parallel spins. With the full k-points, and relaxed only where that promised a gain, this state lies 0.4 meV per Mo below parallel spins. Relaxing this order promised next to no gain, so its structure is the one to which the parallel start relaxed. The gap depends on the order: in r²SCAN+U and on the same k-points, another state, with a net moment of 3.0 μB per formula unit, has a gap that is 0.22 eV narrower. In the rougher runs, an opposed order at +1.6 meV per Mo has a gap in r²SCAN+U that is 0.43 eV wider than parallel spins'. The list leaves out further states, from +1.6 up."]}}